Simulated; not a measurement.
{"formula": "TlRe3Se4Cl2", "space_group": "P-1", "property": "point defect", "of": {"defect": "S on Cl's site", "site": ["Cl", "2i", 0.0848, 0.9218, 0.2414]}, "method": {"name": "DD-RSH-CAM supercell at one k-point, with the atoms held where r²SCAN+rVV10 left them after a search in PBEsol, and corrected for its size", "program": "VASP 6.6.1, with our DFT code for the band gap and the permittivities, and pydefect 0.10.1 for the correction", "known_error": "Four deep acceptors' levels were 0.4 to 1.2 eV deeper than measured."}, "notes": ["Charges from +1 to −1 were calculated, in a supercell of 60 atoms whose images lie 11.7 Å apart. There, at one mean-value k-point, away from Γ, VASP relaxed eleven defect structures with PBEsol, and then, with r²SCAN+rVV10, the best at each charge that the defect held. A relaxation stops, often at its first step in the second functional, once it is predicted to gain under 4 meV more in the first or 8 meV in the second, and that gain is counted. One that runs out of steps may have up to 50 meV left. The size correction (after Kumagai and Oba) uses a static permittivity of 10.9 to 14.0 by axis. Of two sites it is on the one that is lowest at a charge of −1, by 0.00 eV in PBEsol. Its other charges were started only there, and on another site its levels may differ.", "Each charge's spin was chosen at a k-point that splits degenerate levels, and in PBEsol unless another came close there, so a higher one may be the true one. Only the nearest neighbours are listed, so longer bonds may be left out.", "The remaining notes are on the crystal's structure and ground state.", "The gap in r²SCAN+rVV10 is typically 20 to 30% too narrow, by our tests."], "caution": "Some of these results are doubtful; see the notes after them.", "values": {"host_band_gap_eV": 2.43, "stable_charges": null, "transition_levels": [{"charges": "+1/-1", "above_valence_band_eV": null, "below_conduction_band_eV": null}]}, "structure": {"cell": {"a": 6.592, "b": 8.764, "c": 8.842, "alpha": 84.94, "beta": 82.5, "gamma": 68.87}, "sites": [["Tl", "2i", 0.2012, 0.1311, 0.4672], ["Re", "2i", 0.2757, 0.4204, 0.0244], ["Re", "2i", 0.3221, 0.6839, 0.1047], ["Re", "2i", 0.4068, 0.6032, 0.8158], ["Se", "2i", 0.0209, 0.7152, 0.942], ["Se", "2i", 0.2002, 0.4967, 0.3006], ["Se", "2i", 0.3628, 0.3423, 0.7505], ["Se", "2i", 0.4557, 0.8555, 0.8978], ["Cl", "2i", 0.0848, 0.9218, 0.2414], ["Cl", "2i", 0.2872, 0.7412, 0.5758]], "relaxed_in": "r²SCAN+rVV10", "starting_structure": "a calculated one from the Materials Project"}, "ground_state": {"method": "r²SCAN+rVV10", "program": "our DFT code", "energy_above_hull_meV_per_atom": 0, "magnetic_order": "none"}, "notes_on_the_results": {"notes": ["VASP then ran DD-RSH-CAM on two of the defect's structures and on the perfect cell, with the atoms held. Those are the states that were stable in r²SCAN or might become so, and the hybrid hasn't tested any other charge. The valence-band top is the perfect cell's highest level, moved by r²SCAN's step from its k-point to the true top, and the gap of 2.4 eV is DD-RSH-CAM's by our DFT code. These values leave out spin–orbit coupling, which narrows the ground state's gap by 0.09 eV. DD-RSH-CAM's share of exact exchange falls from 100% at short range to 14% at long range, which is the inverse of the crystal's electronic permittivity, and is half way between at 0.4 Å. Where a band edge is made of d levels whose shell isn't full, DD-RSH-CAM's gap can be far too wide: by 1 to 3 eV in the monoxides from MnO to NiO (Liu et al., 2020, J. Phys.: Condens. Matter 32, 015502). In our tests it is 0.7 eV too wide in TiO₂, whose shell is empty, and in LiCoO₂, whose cobalt has no moment, it is 6.5 eV where HSE06 gives 4.2.", "As the Fermi level rises through the gap, the defect's charge seems to go from +1 to −1. (+1/−1) isn't settled: at a charge of 0, the search for a trapped hole found only one that is spread over many atoms, whose depth this method can't give. Whatever that state's energy, the charges +1 and −1 cross 0.68 eV above the valence-band top and 1.74 eV below the conduction-band bottom, so the acceptor level is at least that deep. The charge of +1 may not be stable at all, since the state at a charge of 0 may lie lower.", "Counting from the valence-band top, the study from r²SCAN+rVV10's energies, in HSE06's gap of 2.2 eV, has (+1/−1) unsettled at 0.36 eV. Not all of that study's levels are settled.", "At a charge of −1, it has 1 Re at 2.37 Å and 2 Tl at 2.81 to 2.86 Å, where Cl had 1 Re at 2.42 Å. At a charge of +1, with two unpaired electrons and 45% of the atoms' spin on one S, it has 1 Re at 2.30 Å, where Cl had 1 Re at 2.42 Å.", "At a charge of +1, DD-RSH-CAM leaves a force of 0.9 eV/Å, net of any in the perfect cell, on an atom, so that state might gain up to some tenths of an eV by relaxing."]}, "run_times": {"this_property": ["Our DFT code, r²SCAN DFPT permittivity and Born charges with their ground state (20 atoms, 36 k-points, further k-points of its own for the field's response): 64 s on 16 vCPUs (AMD EPYC).", "Our DFT code, RPA@r²SCAN dielectric matrix at one q-point with its ground state (20 atoms, 2 k-points, 1,969 empty bands, 150 eV screening cutoff): 81 s on 16 vCPUs (AMD EPYC).", "Our DFT code, DD-RSH-CAM single point (20 atoms, 24 k-points): 3.3 min on 32 vCPUs (AMD EPYC).", "Our DFT code, DD-RSH-CAM's screened stand-in single point with band energies (20 atoms, 24 k-points, bands at 5 k-points): 5.0 min on 32 vCPUs (AMD EPYC).", "Our DFT code, r²SCAN single point (20 atoms, 24 k-points): 24 s on 4 vCPUs (AMD EPYC).", "Our DFT code, r²SCAN single point (20 atoms, 90 k-points): 25 s on 16 vCPUs (AMD EPYC).", "Our DFT code, r²SCAN single point with band energies, 3 runs (20 atoms, 24 k-points): from 10 s (bands at 15 k-points) to 29 s (bands at 118 k-points) on 16 vCPUs, summing to 65 s.", "Our DFT code, r²SCAN single point with band energies (20 atoms, 48 k-points, bands at 4 k-points): 46 s on 4 vCPUs (Intel Xeon 6975P-C).", "Our DFT code, HSE06 single point with band energies (20 atoms, 24 k-points, bands at 5 k-points): 5.7 min on 32 vCPUs (AMD EPYC).", "Our DFT code, r²SCAN DFPT Γ-point phonons, permittivity and Born charges with their ground state (20 atoms, 36 k-points, further k-points of its own for the field's response): 8 s on one H100 GPU.", "pydefect, finite-size charge corrections, 17 runs: 2 to 3 s each on 4 vCPUs (AMD EPYC), summing to 38 s.", "Its runs, timed or not, include those on the perfect crystal, and the semilocal search for the defect's structures."]}}